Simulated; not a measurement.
{"formula": "MnMoO4", "space_group": "P2/c", "property": "magnetic order and moments", "units": {"net spin moment": "μB per formula unit", "spin moment of Mn": "μB"}, "notes": ["An atom's calculated moment is the spin within a sphere whose radius is about 0.4 of its shortest bond. That isn't what is measured: in an ionic crystal it leaves out part of the ion's spin, a tenth in one test. So no difference from a measured moment is worked out.", "A ground state's magnetic order is among collinear orders.", "A ground state's net spin moment is of the spins alone.", "A ground state's spin moment of Mn is of the spin within an atomic sphere.", "A hybrid's magnetic order is among a few collinear orders from r²SCAN's search.", "The starting structure is a calculated one from the Materials Project, with 12 atoms in the primitive cell.", "This is the dense wolframite form. The usual form is in C2/m, and is calculated apart.", "The ground states with a U are in r²SCAN+U (U = 1.7 eV on Mn and 2.7 eV on Mo) and PBE+U (U = 3.9 eV on Mn and 4.38 eV on Mo).", "Each ground state has the lowest of a few collinear magnetic orders, which needn't be the real crystal's.", "A method without structure_from relaxed the crystal itself. Its time sums all of its runs on this crystal, with any search of magnetic orders. A method with structure_from starts from that ground state, whose runs its time leaves out, and so does one with relaxed_again_from, which then relaxes the crystal by its own method. Runs on elements and free atoms, which many crystals share, are mostly left out too. Machines differ, so like runs' times can differ severalfold. K-points are counted before symmetry."], "caution": "Some of these results are doubtful; see the notes after them.", "calculated": {"the local density approximation": [{"method": "LDA", "program": "dft", "qualified_as": {"net spin moment": "in its own antiferromagnetic order"}, "notes": ["The ground state's runs didn't search the filling of the open d or f shell, so a state of lower energy, perhaps with a gap, may have been missed."], "values": {"magnetic order": "antiferromagnetic", "net spin moment": 0.0, "spin moment of Mn": 2.05}, "vCPU_hours": 2.9, "longest_run": "LDA single point with band energies (24 atoms, 441 k-points, bands at 484 k-points, spin-polarised): 2.2 min on 16 vCPUs (AMD EPYC)"}], "GGAs": [{"method": "BLYP", "program": "dft", "qualified_as": {"net spin moment": "in its own antiferromagnetic order"}, "values": {"magnetic order": "antiferromagnetic", "net spin moment": 0.0, "spin moment of Mn": 3.82}, "vCPU_hours": 1.0, "longest_run": "BLYP single point with band energies (24 atoms, 128 k-points, bands at 164 k-points, spin-polarised): 52 s on 16 vCPUs (AMD EPYC)"}, {"method": "PBE", "program": "dft", "qualified_as": {"net spin moment": "in its own antiferromagnetic order"}, "values": {"magnetic order": "antiferromagnetic", "net spin moment": 0.0, "spin moment of Mn": 3.78}, "vCPU_hours": 0.98, "longest_run": "PBE single point with band energies (24 atoms, 144 k-points, bands at 164 k-points, spin-polarised): 57 s on 16 vCPUs (AMD EPYC)"}, {"method": "PBEsol", "program": "dft", "qualified_as": {"net spin moment": "in its own antiferromagnetic order"}, "values": {"magnetic order": "antiferromagnetic", "net spin moment": 0.0, "spin moment of Mn": 3.57}, "vCPU_hours": 1.1, "longest_run": "PBEsol single point (24 atoms, 72 k-points, spin-polarised, light settings): 28 s on 4 vCPUs (Intel Xeon)"}, {"method": "revPBE", "program": "dft", "qualified_as": {"net spin moment": "in its own antiferromagnetic order"}, "values": {"magnetic order": "antiferromagnetic", "net spin moment": 0.0, "spin moment of Mn": 3.9}, "vCPU_hours": 0.98, "longest_run": "revPBE single point with band energies (24 atoms, 128 k-points, bands at 95 k-points, spin-polarised): 39 s on 16 vCPUs (AMD EPYC)"}, {"method": "RPBE", "program": "dft", "qualified_as": {"net spin moment": "in its own antiferromagnetic order"}, "values": {"magnetic order": "antiferromagnetic", "net spin moment": 0.0, "spin moment of Mn": 3.93}, "vCPU_hours": 0.83, "longest_run": "RPBE relaxation (24 atoms, 36 k-points, spin-polarised, 7 steps): 23 s on 16 vCPUs (AMD EPYC)"}], "GGAs with dispersion forces": [{"method": "PBE+D3", "program": "dft", "qualified_as": {"net spin moment": "in its own antiferromagnetic order"}, "caution": "Some of these results are doubtful; see the notes after them.", "values": {"magnetic order": "antiferromagnetic", "net spin moment": 0.0, "spin moment of Mn": 3.73}, "vCPU_hours": 0.92, "longest_run": "PBE+D3 single point with band energies (24 atoms, 144 k-points, bands at 164 k-points, spin-polarised): 34 s on 16 vCPUs (Intel Xeon)"}, {"method": "revPBE+D3", "program": "dft", "qualified_as": {"net spin moment": "in its own antiferromagnetic order"}, "caution": "Some of these results are doubtful; see the notes after them.", "values": {"magnetic order": "antiferromagnetic", "net spin moment": 0.0, "spin moment of Mn": 3.75}, "vCPU_hours": 0.99, "longest_run": "revPBE+D3 single point with band energies (24 atoms, 144 k-points, bands at 164 k-points, spin-polarised): 28 s on 16 vCPUs (AMD EPYC)"}], "meta-GGAs": [{"method": "r²SCAN", "program": "dft", "qualified_as": {"net spin moment": "in its own antiferromagnetic order"}, "values": {"magnetic order": "antiferromagnetic", "net spin moment": 0.0, "spin moment of Mn": 3.96}, "vCPU_hours": 1.1, "H100_GPU_hours": 0.00093, "longest_run": "r²SCAN single point with band energies (24 atoms, 144 k-points, bands at 94 k-points, spin-polarised): 2.1 min on 4 vCPUs (Intel Xeon 6975P-C)"}, {"method": "r²SCAN+D3", "program": "dft", "qualified_as": {"net spin moment": "in its own antiferromagnetic order"}, "caution": "Some of these results are doubtful; see the notes after them.", "values": {"magnetic order": "antiferromagnetic", "net spin moment": 0.0, "spin moment of Mn": 3.93}, "vCPU_hours": 1.1, "longest_run": "r²SCAN+D3 single point with band energies (24 atoms, 144 k-points, bands at 95 k-points, spin-polarised): 29 s on 16 vCPUs (AMD EPYC)"}, {"method": "r²SCAN+D4", "program": "dft", "qualified_as": {"net spin moment": "in its own antiferromagnetic order"}, "values": {"magnetic order": "antiferromagnetic", "net spin moment": 0.0, "spin moment of Mn": 3.94}, "vCPU_hours": 1.8, "longest_run": "r²SCAN+D4 single point with band energies (24 atoms, 144 k-points, bands at 51 k-points, spin-polarised): 2.5 min on 16 vCPUs (Intel Xeon)"}, {"method": "r²SCAN+rVV10", "program": "dft", "qualified_as": {"net spin moment": "in its own antiferromagnetic order"}, "values": {"magnetic order": "antiferromagnetic", "net spin moment": 0.0, "spin moment of Mn": 3.92}, "vCPU_hours": 1.2, "longest_run": "r²SCAN+rVV10 single point with band energies (24 atoms, 144 k-points, bands at 95 k-points, spin-polarised): 33 s on 16 vCPUs (Intel Xeon)"}], "functionals with a Hubbard U": [{"method": "PBE+U", "program": "dft", "qualified_as": {"net spin moment": "in its own antiferromagnetic order"}, "caution": "Some of these results are doubtful; see the notes after them.", "values": {"magnetic order": "antiferromagnetic", "net spin moment": 0.0, "spin moment of Mn": 4.17}, "vCPU_hours": 0.54, "longest_run": "PBE+U single point (12 atoms, 256 k-points, spin-polarised): 48 s on 4 vCPUs (Intel Xeon)", "notes_on_the_results": {"notes": ["The order that is lowest in the list has no final run to set against this one, so the pattern of the opposed spins is in doubt."]}}, {"method": "r²SCAN+U", "program": "dft", "qualified_as": {"net spin moment": "in its own antiferromagnetic order"}, "values": {"magnetic order": "antiferromagnetic", "net spin moment": 0.0, "spin moment of Mn": 4.11}, "vCPU_hours": 0.65, "H100_GPU_hours": 0.001, "longest_run": "r²SCAN+U single point (12 atoms, 300 k-points, spin-polarised): 98 s on 4 vCPUs (AMD EPYC 7R43)"}], "hybrid functionals": [{"method": "B3LYP", "program": "dft", "qualified_as": {"net spin moment": "in its own antiferromagnetic order"}, "values": {"magnetic order": "antiferromagnetic", "net spin moment": 0.0, "spin moment of Mn": 4.13}, "vCPU_hours": 6.5, "H100_GPU_hours": 0.00093, "longest_run": "B3LYP relaxation (24 atoms, 24 k-points, spin-polarised, 8 steps): 13 min on 16 vCPUs (Intel Xeon)"}, {"method": "HSE06", "program": "dft", "qualified_as": {"net spin moment": "in its own antiferromagnetic order"}, "values": {"magnetic order": "antiferromagnetic", "net spin moment": 0.0, "spin moment of Mn": 4.15}, "vCPU_hours": 4.5, "H100_GPU_hours": 0.00093, "longest_run": "HSE06 single point (24 atoms, 24 k-points, spin-polarised): 4.3 min on 16 vCPUs (AMD EPYC)"}, {"method": "HSE06+D3", "program": "dft", "qualified_as": {"net spin moment": "in its own antiferromagnetic order"}, "caution": "Some of these results are doubtful; see the notes after them.", "values": {"magnetic order": "antiferromagnetic", "net spin moment": 0.0, "spin moment of Mn": 4.11}, "vCPU_hours": 5.6, "longest_run": "HSE06 single point with band energies (24 atoms, 30 k-points, bands at 5 k-points, spin-polarised): 4.8 min on 16 vCPUs (Intel Xeon)"}, {"method": "HSEsol", "program": "dft", "qualified_as": {"net spin moment": "in its own antiferromagnetic order"}, "values": {"magnetic order": "antiferromagnetic", "net spin moment": 0.0, "spin moment of Mn": 4.09}, "vCPU_hours": 11, "H100_GPU_hours": 0.00093, "longest_run": "HSEsol relaxation (24 atoms, 24 k-points, spin-polarised, 9 steps): 14 min on 16 vCPUs (AMD EPYC)"}, {"method": "PBE0", "program": "dft", "qualified_as": {"net spin moment": "in its own antiferromagnetic order"}, "values": {"magnetic order": "antiferromagnetic", "net spin moment": 0.0, "spin moment of Mn": 4.15}, "vCPU_hours": 4.3, "H100_GPU_hours": 0.00093, "longest_run": "PBE0 single point (24 atoms, 24 k-points, spin-polarised): 3.5 min on 16 vCPUs (AMD EPYC)"}, {"method": "r²SCAN0", "program": "dft", "qualified_as": {"net spin moment": "in its own antiferromagnetic order"}, "values": {"magnetic order": "antiferromagnetic", "net spin moment": 0.0, "spin moment of Mn": 4.19}, "vCPU_hours": 4.9, "H100_GPU_hours": 0.00093, "longest_run": "r²SCAN0 relaxation (24 atoms, 24 k-points, spin-polarised, 7 steps): 4.2 min on 16 vCPUs (Intel Xeon)"}, {"method": "r²SCANh", "program": "dft", "qualified_as": {"net spin moment": "in its own antiferromagnetic order"}, "values": {"magnetic order": "antiferromagnetic", "net spin moment": 0.0, "spin moment of Mn": 4.09}, "vCPU_hours": 4.3, "H100_GPU_hours": 0.00093, "longest_run": "r²SCANh relaxation (24 atoms, 24 k-points, spin-polarised, 7 steps): 3.8 min on 16 vCPUs (AMD EPYC)"}]}, "notes_on_the_results": {"notes_on_several_methods": [{"methods": ["PBE+D3", "revPBE+D3", "r²SCAN+D3", "HSE06+D3"], "note": "D3's coefficients change steeply with this crystal's size, which may have given it a false cell, energy, modulus or magnetic order."}]}}